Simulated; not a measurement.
{"formula": "YNi3Si3", "space_group": "I4/mmm", "property": "relaxed structure and formation energy", "method": {"name": "r²SCAN", "program": "dft", "known_error": "On alloys and other crystals with few anions or none in our tests, it missed measured formation enthalpies by 0.05 eV per atom and volumes by 1.5% on average. Its competing phases and elements may have used any of our builds. Put on one zero, their energies agreed within 0.13 meV per atom in nine of ten, but about one magnetic run in fifty ended in another state."}, "notes": ["A learned potential took the relaxation's first steps, and DFT finished it. No distortion of lower symmetry was looked for, except any that an order of spins or orbitals brings, so the crystal may be unstable against one.", "The hull is built from a list of measured and predicted phases of these elements, in the same method. Most of those were relaxed by a learned potential and then loosely by DFT, which in a few left the potential's cell as it was.", "In our tests the cohesive energies of 22 transition metals missed by 0.4 eV per atom on average, and a compound carries its elements' errors in proportion.", "The states at the Fermi level are averaged over about 0.1 eV.", "A label such as Ni1 counts that element's sites, in the structure's order.", "The formation energy is relative to hcp Y (ferromagnetic in r²SCAN, unlike the real metal; the moments lower that metal by about 40 meV per Y atom), ferromagnetic fcc Ni and diamond Si.", "Our list of phases has no other structure of this formula, so none was compared."], "structure": {"cell": {"a": 3.946, "c": 24.386}, "sites": [["Y", "4e", 0, 0, 0.1531], ["Ni", "4e", 0, 0, 0.2983], ["Ni", "8g", 0, 0.5, 0.0529], ["Si", "2a", 0, 0, 0], ["Si", "2b", 0, 0, 0.5], ["Si", "4d", 0, 0.5, 0.25], ["Si", "4e", 0, 0, 0.3918]], "relaxed_in": "r²SCAN", "before_relaxation": {"source": "a calculated one, made by putting other elements into a structure from the Materials Project or the Crystallography Open Database and relaxing it with the learned potential PET-OMat", "space_group": "I4/mmm", "cell": {"a": 3.95, "c": 24.683}, "sites": [["Y", "4e", 0, 0, 0.1533], ["Ni", "4e", 0, 0, 0.2989], ["Ni", "8g", 0, 0.5, 0.0538], ["Si", "2a", 0, 0, 0], ["Si", "2b", 0, 0, 0.5], ["Si", "4d", 0, 0.5, 0.25], ["Si", "4e", 0, 0, 0.3911]]}}, "values": {"formation_energy_eV_per_atom": -0.757, "energy_above_hull_meV_per_atom": 3, "cohesive_energy_eV_per_atom": 5.34, "band_gap_eV": 0.0, "states_at_fermi_level_per_eV_per_atom": 0.36, "unenhanced_sommerfeld_coefficient_mJ_per_K2_per_mol_of_atoms": 0.85, "density_g_per_cm3": 6.11, "volume_Å3_per_atom": 13.56, "magnetic_order": "none", "dimensions_of_bonding": 3, "is_polar": false, "nearest_neighbours_Å": {"Ni–Si": 2.28, "Y–Si": 3.0}, "neighbours": {"Y": "8 Si (4 at 3.00 and 4 at 3.08 Å) and 8 Ni (4 at 3.03 and 4 at 3.14 Å)", "Ni1": "5 Si (1 at 2.28 and 4 at 2.30 Å) and 4 Y at 3.03 Å", "Ni2": "6 Si (4 at 2.36 and 2 at 2.39 Å), 5 Ni (1 at 2.58 and 4 at 2.79 Å) and 2 Y at 3.14 Å", "Si1": "8 Ni at 2.36 Å [cube]", "Si2": "8 Ni at 2.36 Å and 2 Si at 2.64 Å", "Si3": "4 Ni at 2.30 Å, 4 Si at 2.79 Å and 4 Y at 3.08 Å", "Si4": "5 Ni (1 at 2.28 and 4 at 2.39 Å), 1 Si at 2.64 Å and 4 Y at 3.00 Å"}, "shortest_distances_of_other_pairs_Å": {"Y–Y": 3.95}, "lowest_mixture_of_other_formulas": [{"formula": "YNi2Si2", "space_group": "I4/mmm", "share_of_atoms": 0.714, "formation_energy_eV_per_atom": -0.873, "structure_is_from": "the Materials Project"}, {"formula": "NiSi", "space_group": "Pnma", "share_of_atoms": 0.286, "formation_energy_eV_per_atom": -0.475, "structure_is_from": "the Materials Project"}], "energy_above_that_mixture_meV_per_atom": 3}, "notes_on_the_results": {"notes": ["By learned potentials' estimate, a mixture with YNi₆Si₆ (from OQMD, space group P-4b2), which is large and not calculated here, lies about 6 meV per atom below the lowest calculated mixture of competing phases. That is too little for an estimate to count, so the energy above the hull may be too low. The estimate rests on a structure that a learned potential relaxed, and DFT didn't.", "No lower state came from starting with parallel spins."]}, "run_times": {"relaxation_and_ground_state": ["The learned potential PET-OMat, first guess at the structure, which DFT may not use (14 atoms): 8 s on 4 vCPUs (Intel Xeon).", "r²SCAN single point, 5 runs (14 atoms): from 10 s (243 k-points, light settings) to 21 s (484 k-points) on 4 vCPUs (AMD EPYC), summing to 75 s.", "r²SCAN relaxation (14 atoms, 200 k-points, 6 steps): 12 s on 16 vCPUs (AMD EPYC).", "r²SCAN single point with band energies (14 atoms, 256 k-points, bands at 119 k-points): 12 s on 16 vCPUs (AMD EPYC).", "Together these used 12 vCPU-minutes."]}}